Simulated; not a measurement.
{"title": "Diffusion of Ti through Ni₂Al₃, by Al vacancies", "series": ["Guests in Ni₂Al₃, on the Al site", "Ti in intermetallic compounds, on a host atom's site"], "method": "Plane-wave PAW DFT in our DFT code, in a neutral periodic cell of the ideal crystal, of fixed size, at 0 K, with no zero-point energy or spin–orbit coupling. The learned potential PET-MAD-S 1.6 proposed starting structures, and gives none of the values. r²SCAN relaxed them with quicker settings: a 2×2×2 k-mesh, a smearing of 0.2 eV, coarser grids, larger cores for a host's late metals, and plane waves that fade out around 390 eV. r²SCAN's energies are single points at those structures, on a 6×6×6 mesh (interpolated from a coarser one) with that cutoff at 510 eV and a search for lower electronic and magnetic states, and are extrapolated from a smearing of 0.1 eV to none. PBEsol, RPBE and optB86b-vdW gave single points on the coarse mesh, with spin only where r²SCAN has moments and with those structures stretched to each one's own lattice, and take r²SCAN's correction for the mesh.", "search": "The potential found 20 forms and tried 60 paths between them. r²SCAN then made 17 relaxations, screened the saddles that could matter by single points, and made 5 climbing-image elastic bands, from bent starts. No saddle's vibrations were calculated. The search allows one vacancy, within 5.2 Å of the guest, and at most one host atom on a wrong site, so it leaves out clusters of vacancies. This is diffusion through the perfect lattice, while in a real film grain boundaries are often much faster.", "definitions": "The migration barrier is the highest saddle of the lowest path found on which the guest can travel without end, over the defect's lowest form. The pair has to travel as a whole, so the vacancy must also get round the guest, or leave it and come back. A binding energy is positive where the two attract. The activation energies are the highest saddle over the lone guest on its site, with and without the cost of making the vacancy, and hold at low temperature while few guests are paired. But where a vacancy costs less than the binding energy, most guests on these sites are paired in equilibrium, so the one with equilibrium vacancies counts from the pair, and equals the migration barrier. Clusters aren't allowed for. A guest that prefers another sort of site has to pay that difference too. A removed host atom goes to a reservoir at either of two limits. Each is where the host meets that pure element (face-centred cubic Ni; face-centred cubic Al) or, if that comes first, where the other element's vacancies cost nothing. Each method has its own limits, which are named as in r²SCAN. These are outer bounds, which ignore antisites, the host's other compounds and any that the guest would form. A relaxation volume is by how much the defect would swell the crystal at a fixed shape (which the bulk modulus also assumes), and directions are on the conventional cell's three axes.", "known_errors": "Against measurements, the main method's activation energies with equilibrium vacancies, taken at a pure element's chemical potential or midway between the two and not at these records' narrower limits, were 51% off on average (2.25 eV, and at worst 101% too high, for Mo in MoSi₂) for 10 cases in TiC, ZrC, NbC, NiAl, MoSi₂, TiSi₂, CoSi₂ and TiN, and 9 were too high. That misses our mark for the values. The other functionals erred alike. The cell's size and the search's limits explain a part. The rest, which wasn't tested, is probably that real samples are off stoichiometry, and diffuse by clusters of defects or along boundaries. So diffusion in a real film may be many decades faster. The barrier wasn't checked apart from the other terms. In tests, a final mesh 1.6 times as dense moved 9 barriers by 0.01 eV on average (0.4% of their size, and 0.03 eV at most), and 21 vacancies' formation energies by 0.03 eV on average (1.4% of their size, and 0.13 eV at most). Cells of twice the size moved 14 barriers by 0.09 eV on average (3.0% of their size, and 0.39 eV at most), and 12 vacancies' formation energies by 0.07 eV on average (2.3% of their size, and 0.29 eV at most). VASP in our DFT code's place moved 7 barriers by 0.01 eV on average (0.3% of their size, and 0.02 eV at most), and 4 vacancies' formation energies by 0.01 eV on average (0.3% of their size, and 0.02 eV at most). The search can miss a lower path or form. Of 53 routes that a test searched again, twice as hard and with other potentials, 4 ended with a saddle or a resting form over 0.1 eV lower, and 2 with one that much higher, by up to 23% of the barrier. Binding energies are less sure in proportion. The denser mesh moved 7 of them by 0.03 eV on average (9% of their size, and 0.06 eV at most), and the larger cells moved 10 by 0.04 eV (10%, and 0.14 eV at most).", "doubts": ["Some of these results are doubtful; see the notes after them."], "host": {"name": "Ni₂Al₃", "structure": "Ni₂Al₃ type", "space_group": "P-3m1 (164)", "r²SCAN lattice constants, Å": [4.005, 4.005, 4.869], "r²SCAN bulk modulus, GPa": 145, "supercell": "90 sites, at least 11.96 Å from their images", "formation energy, eV per atom": {"r²SCAN": -0.64, "PBEsol": -0.62, "RPBE": -0.6, "optB86b-vdW": -0.62}, "r²SCAN mean Bader charges, e": {"Ni": -2.75, "Al": 1.83}, "r²SCAN chemical potentials, in eV from the pure elements'": {"Ni-rich": {"Ni": 0.0, "Al": -1.06}, "Al-rich": {"Ni": -1.6, "Al": 0.0}}}, "values": {"migration barrier, eV": {"r²SCAN": 0.89, "PBEsol": 0.72, "RPBE": 0.7, "optB86b-vdW": 0.68}, "vacancy's formation energy, eV": {"against pure Al": {"r²SCAN": 3.22, "PBEsol": 3.15, "RPBE": 2.77, "optB86b-vdW": 2.96}, "Ni-rich": {"r²SCAN": 2.15, "PBEsol": 2.12, "RPBE": 1.78, "optB86b-vdW": 1.93}, "Al-rich": {"r²SCAN": 3.22, "PBEsol": 3.15, "RPBE": 2.77, "optB86b-vdW": 2.96}}, "activation energy with equilibrium vacancies, eV": {"Ni-rich": {"r²SCAN": 2.85, "PBEsol": 2.65, "RPBE": 2.38, "optB86b-vdW": 2.47}, "Al-rich": {"r²SCAN": 3.92, "PBEsol": 3.69, "RPBE": 3.37, "optB86b-vdW": 3.49}}, "binding energy of the lowest pair, eV": {"r²SCAN": 0.18, "PBEsol": 0.19, "RPBE": 0.1, "optB86b-vdW": 0.14}, "activation energy at a fixed concentration of vacancies, eV": {"r²SCAN": 0.7, "PBEsol": 0.53, "RPBE": 0.6, "optB86b-vdW": 0.54}, "the path's highest hop that moves the guest": {"in which": "the guest moves 2.14 Å", "its top over the lowest pair, eV": {"r²SCAN": 0.67, "PBEsol": 0.61, "RPBE": 0.59, "optB86b-vdW": 0.62}}, "directions": "That barrier is for travel within the (0 0 1) plane or any equivalent. A vacancy that goes further than 5.2 Å from the guest wasn't tried, and might open more directions at that barrier.", "migration barrier in all three dimensions (an upper bound), eV": {"r²SCAN": 1.18, "PBEsol": 1.06, "RPBE": 0.98, "optB86b-vdW": 0.98}, "agreement": "r²SCAN, PBEsol, RPBE and optB86b-vdW put the migration barrier from 0.68 to 0.89 eV, a spread of 24% of r²SCAN's value."}, "rates": {"about": "Each is log₁₀ of a rate in s⁻¹, as ν exp(−E/kT) with that functional's energy. ν is 4.5 THz, the frequency in a sine-shaped well of the limiting hop's r²SCAN height, length and mass. That leaves out the entropy and the number of equivalent hops, which can add two or more decades, and an error of 0.1 eV is 0.75 decades at 400 °C.", "one pair's passages over the highest saddle": {"100 °C": {"r²SCAN": 0.7, "PBEsol": 2.9, "RPBE": 3.2, "optB86b-vdW": 3.5}, "400 °C": {"r²SCAN": 6.0, "PBEsol": 7.3, "RPBE": 7.4, "optB86b-vdW": 7.6}, "800 °C": {"r²SCAN": 8.5, "PBEsol": 9.3, "RPBE": 9.4, "optB86b-vdW": 9.5}}}, "the lowest form, in r²SCAN": {"form": "The guest is on a site of Al, 0.3 Å from its centre. Empty site: Al (2.4 Å from the guest).", "guest's nearest atoms' distances, Å": {"Ni": [2.39, 2.4, 2.55, 2.64, 2.64], "Al": [2.82, 2.82, 2.89, 2.89]}, "guest's Bader charge, e": 1.41, "guest's Bader volume, Å³": 11.5, "guest's moment, μB": 0.0, "relaxation volume, Å³": -1.8, "atoms around the guest (x y z from it, Å)": "Ni -1.77 1.02 -1.25; Ni 0.30 -0.18 2.38; Ni 0.24 -0.14 -2.54; Ni 2.18 1.01 -1.08; Ni 0.21 -2.40 -1.08; Al 2.27 1.00 1.35; Al 0.27 -2.47 1.35; Al 0.24 2.19 -1.87; Al -1.78 -1.30 -1.87; Al 2.22 -1.28 -1.76"}, "the highest saddle, in r²SCAN": {"on a hop in which": "an atom of Al moves 2.35 Å", "that atom's nearest atoms' distances, Å": {"Ni": [2.24, 2.24]}, "guest's nearest atoms' distances, Å": {"Ni": [2.43, 2.45, 2.46, 2.5, 2.5], "Al": [2.79, 2.79, 2.8, 2.87, 2.9, 2.91]}, "guest's Bader charge, e": 1.39, "guest's Bader volume, Å³": 10.5, "guest's moment, μB": 0.0, "relaxation volume, Å³": 0.8, "atoms around the guest (x y z from it, Å)": "Ni 0.01 -0.02 2.43; Ni -1.92 1.15 -1.00; Ni 0.02 -0.02 -2.46; Ni 0.01 -2.30 -0.98; Ni 2.01 1.13 -0.98; Al 2.06 1.16 1.47; Al 0.00 -2.38 1.47; Al -2.13 1.11 1.43; Al -2.02 -1.16 -1.67; Al 0.02 2.31 -1.74; Al 2.03 -1.18 -1.71"}, "path": {"about": "Energies here are r²SCAN's with the quicker settings, over form A, which is the lowest with the final ones. These hops can be repeated without end, and each round advances the guest by 2.0 Å along [1 0 0] on average.", "forms": {"A": {"energy, eV": 0.0, "form": "The guest is on a site of Al, 0.3 Å from its centre. Empty site: Al (2.4 Å from the guest)."}, "B": {"energy, eV": 0.26, "form": "The guest is on a site of Al, 0.03 Å from its centre. Empty site: Al (4.0 Å from the guest)."}, "C": {"energy, eV": 0.28, "form": "The guest is on a site of Al, 0.02 Å from its centre. Empty site: Al (4.8 Å from the guest)."}}, "hops": [{"from": "A", "to": "B", "in which": "an atom of Al moves 2.36 Å", "top, eV": 0.8}, {"from": "B", "to": "C", "in which": "an atom of Al moves 2.35 Å", "top, eV": 0.89}, {"from": "C", "to": "B", "in which": "an atom of Al moves 2.35 Å", "top, eV": 0.89}, {"from": "B", "to": "A", "in which": "an atom of Al moves 2.36 Å", "top, eV": 0.8}, {"from": "A", "to": "A", "in which": "the guest moves 2.14 Å", "top, eV": 0.66}]}, "notes_on_the_results": {"doubts": ["A host atom's hop limits the path, and atoms can take wrong sites well under its top. Cycles with two host atoms on wrong sites weren't tried, so the barrier is an upper bound."]}, "run_times": ["r²SCAN relaxation of the perfect supercell, in our DFT code (90 atoms): 26 s on 16 vCPUs (AMD EPYC).", "r²SCAN single points at the full cutoff, on the fine mesh with a search for lower electronic states, and on the coarse mesh, in our DFT code, 9 runs (89 to 90 atoms): 25 to 52 s each on one H100.", "single points in PBEsol, RPBE, optB86b-vdW, in our DFT code, 4 runs (89 to 90 atoms): 9 to 31 s each on one H100.", "relaxations of a reference crystal or molecule in each functional, in our DFT code, 8 runs (1 to 5 atoms): 6 to 34 s each on 8 vCPUs (AMD EPYC, Intel Xeon).", "a search for forms and paths with the learned potential PET-MAD-S 1.6, which only proposes structures (89 atoms): 488 s on 8 vCPUs (AMD EPYC).", "a stretch of the search for the lowest path, which is many r²SCAN relaxations and elastic bands, in our DFT code (89 atoms): 76 s on one H100.", "a search for single sites' forms with the learned potential PET-MAD-S 1.6, which only proposes structures, 2 runs (89 to 90 atoms): 84 to 449 s each on 4 vCPUs (AMD EPYC).", "r²SCAN relaxations of one site, in our DFT code, 2 runs (89 to 90 atoms): 179 to 208 s each on 8 vCPUs (AMD EPYC, Intel Xeon 6975P-C)."]}